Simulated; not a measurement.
{"formula": "MnI2", "space_group": "P-3m1", "property": "relaxed structure and ground state", "method": {"name": "revPBE+D3", "program": "dft", "in_general": "The crystal is relaxed with density functional theory in a plane-wave PAW code, using revPBE+D3, with spin. That is revPBE, a GGA functional, with the D3(BJ) correction for dispersion forces. DFT starts from a learned potential's guess (PET-MAD or PET-OMat) where that lies near the starting structure, and from the starting structure too where the guess goes far. A few collinear magnetic orders are tried wherever a moment survives, and the relaxation keeps the starting symmetry unless such an order lowers it. All this is at 0 K, for perfectly ordered crystals, without zero-point energy, spin–orbit coupling or a Hubbard U.", "caveats": ["Spin–orbit coupling, which is left out, may narrow this gap. In our tests on 207 iodides, pooled over methods from PBE and r²SCAN to hybrids and G₀W₀, it took 0.2 eV off the gap in the median, and up to 0.5."]}, "caution": "Some of these results are doubtful; see the notes after them.", "structure": {"cell": {"a": 4.042, "c": 6.607}, "sites": [["Mn", "1a", 0, 0, 0], ["I", "2d", "1/3", "2/3", 0.2516]], "relaxed_in": "revPBE+D3", "starting_structure": "a calculated one from the Materials Project", "before_relaxation": {"space_group": "P-3m1", "cell": {"a": 4.169, "c": 7.146}, "sites": [["Mn", "1a", 0, 0, 0], ["I", "2d", "1/3", "2/3", 0.2309]]}}, "values": {"volume_Å3_per_atom": 31.17, "density_g_per_cm3": 5.48, "formation_energy_eV_per_atom": -0.565, "band_gap_eV": 1.54, "least_direct_gap_eV": 1.58, "magnetic_order": "antiferromagnetic", "net_spin_moment_μB_per_formula_unit": 0.0, "largest_atomic_spin_moment_μB": 4.38}, "measured": ["Measured at an unlisted temperature: a = 4.160 Å and c = 6.820 Å (Wyckoff, Crystal Structures, volume 1, 1963; COD 9009110). The relaxed volume is 8.5% smaller. Only the cell is compared, since that entry's coordinates are uncertain."], "notes_on_the_results": {"notes": ["Relaxed MnI₂: space group P-3m1, 3 atoms in the primitive cell, 31.17 Å³ per atom, 5.48 g/cm³", "Neighbours: Mn has 6 I at 2.87 Å [MnI₆ octahedron]. I has 3 Mn at 2.87 Å.", "The strongest bonds, judged by their lengths, form layers, and the shortest contact between those is I–I at 4.03 Å.", "Formation energy: −0.565 eV per atom, from antiferromagnetic γ-Mn (space group I4/mmm, not its usual form) and solid I₂ (space group Cmce).", "D3's coefficients for Mn aren't steady in this crystal. As its lengths go from 85% to 102%, their change moves D3's energy by 190 meV per atom, by the program s-dftd3. In our tests of HSE06+D3, crystals in which it moved by over 8 meV per atom typically came out 2% larger in volume than in r²SCAN+rVV10, and others 3% smaller. So this cell and its energy may be false.", "Magnetism: antiferromagnetic, with no net moment. Spins are opposed in 2/3 of the Mn–Mn pairs at 4.04 Å. The moments within atomic spheres, whose radii are about 0.4 of each atom's shortest bond and so grow with it, are Mn ±4.38 μB.", "This is the lowest state found from ten collinear starts. On the structure relaxed from parallel spins, rougher runs with fewer k-points give the states these energies in meV per Mn, by the share of Mn–Mn pairs that are opposed: this order (2/3 at 4.05 Å, all at 6.63 Å and 1/3 at 7.02 Å), −23; 2/3 at 4.05 Å, none at 6.63 Å and 1/3 at 7.02 Å, −23; 2/3 at 4.05 Å, none at 6.63 Å and 2/3 at 7.02 Å, −22; 2/3 at 4.05 Å, all at 6.63 Å and 2/3 at 7.02 Å, −20; parallel, 0. With each relaxed and with the full k-points, this state lies 24 meV per Mn below parallel spins. The list leaves out further states, from −8.1 up.", "By our own fit to the orders' energies, the Mn–Mn pairs at 4.05 Å favour opposed spins, yet this order has 1/3 of them parallel. So a non-collinear order, which this search leaves out, is likely to be lower.", "This order shifts atoms by up to 0.02 Å, which is averaged out in the structure above.", "Band gap (revPBE+D3): 1.54 eV, indirect. The least direct gap is 1.58 eV. That is in the zone of the magnetic cell, which is 4 times as large as the crystal's primitive cell and folds its bands. Spin–orbit coupling, which is left out, may narrow this gap. In our tests on 207 iodides, pooled over methods from PBE and r²SCAN to hybrids and G₀W₀, it took 0.2 eV off the gap in the median, and up to 0.5."], "on_the_method": {"caveats": ["D3's coefficients for Mn aren't steady in this crystal. As its lengths go from 85% to 102%, their change moves D3's energy by 190 meV per atom, by the program s-dftd3. In our tests of HSE06+D3, crystals in which it moved by over 8 meV per atom typically came out 2% larger in volume than in r²SCAN+rVV10, and others 3% smaller. So this cell and its energy may be false.", "D3's coefficients change steeply with this crystal's size, which may have given it a false cell, energy, modulus or magnetic order."]}}, "run_times": {"this_calculation": ["revPBE+D3 single point, 14 runs (spin-polarised): from 3 s (3 atoms, 144 k-points, light settings) to 11 s (3 atoms, 576 k-points) on 4 vCPUs, summing to 74 s.", "revPBE+D3 relaxation, 5 runs (spin-polarised): from 5 s (3 atoms, 240 k-points, 4 steps) to 9 s (3 atoms, 144 k-points, 7 steps) on 4 vCPUs (AMD EPYC), summing to 33 s.", "revPBE+D3 relaxation, 3 runs (spin-polarised): from 10 s (12 atoms, 30 k-points, 6 steps) to 14 s (6 atoms, 288 k-points, 4 steps) on 16 vCPUs, summing to 34 s.", "revPBE+D3 single point with band energies, 4 runs (12 atoms, 144 k-points, spin-polarised): from 14 s (bands at 64 k-points) to 21 s (bands at 6 k-points) on 16 vCPUs, summing to 68 s.", "s-dftd3, D3 dispersion energies at several volumes (3 atoms): 1 s on 4 vCPUs (AMD EPYC).", "Together these used 34 vCPU-minutes."]}}